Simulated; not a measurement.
{"formula": "RhGe2", "space_group": "C2/m", "property": "electric field gradients and quadrupole couplings", "method": {"name": "r²SCAN", "program": "dft", "known_error": "In our tests on 74 crystals, 83 quadrupole couplings of various elements lay typically 10% from the measured ones, and within 25% four times in five, though small ones can be far off."}, "notes": ["The gradients are for atoms at rest. Vzz is the tensor's principal value of largest size. A coupling is the size of eQVzz/h, for the isotope's tabulated quadrupole moment Q (Stone, IAEA, INDC(NDS)-0833, 2021). A site's number counts its element's sites in the structure's order."], "caution": "Some of these results are doubtful; see the notes after them.", "structure": {"cell": {"a": 8.638, "b": 3.463, "c": 7.51, "beta": 120.05}, "sites": [["Rh", "4i", 0.1547, 0, 0.2001], ["Ge", "4i", 0.1567, 0, 0.5462], ["Ge", "4i", 0.4042, 0, 0.1071]], "relaxed_in": "r²SCAN", "starting_structure": "a calculated one from the Alexandria database"}, "values": {"sites": {"Rh": {"Vzz_1e21_V_per_m2": 3.48, "asymmetry": 0.87}, "Ge1": {"Vzz_1e21_V_per_m2": -6.29, "asymmetry": 0.26, "Vzz_axis": "at 48° to its shortest bond (to Ge)", "isotope": "73Ge", "quadrupole_coupling_size_MHz": 29.8, "highest_NQR_line_MHz": 4.94}, "Ge2": {"Vzz_1e21_V_per_m2": 7.7, "asymmetry": 0.96, "Vzz_axis": "at 68° to its shortest bond (to Rh)", "isotope": "73Ge", "quadrupole_coupling_size_MHz": 36.5, "highest_NQR_line_MHz": 5.6}}}, "ground_state": {"method": "r²SCAN", "program": "dft", "energy_above_hull_meV_per_atom": 67, "magnetic_order": "none"}, "notes_on_the_results": {"notes": ["By Löwdin's projections, Ge1's p orbital along the axis of Vzz holds 0.94 electrons, and the two across it 0.83 each on average; Ge2's p orbital along the axis of Vzz holds 0.77 electrons, and the two across it 0.89 each on average. These counts move charge from anions to cations, so they compare only between sites with like neighbours, and to about 0.03 electron. In our tests an imbalance of under 0.2 electron followed the gradient poorly.", "At Rh, a coarser mesh of k-points may change the gradient by up to a quarter, or by 0.04 × 10²¹ V/m² where it is small.", "Where the asymmetry is near 1, Vzz's sign and axis say little."]}, "run_times": {"this_property": ["r²SCAN single point with electric field gradients, 2 runs (6 atoms): 13 s (1,920 k-points) and 23 s (4,224 k-points) on 16 vCPUs (AMD EPYC).", "r²SCAN single point (6 atoms, 960 k-points): 26 s on 4 vCPUs (AMD EPYC).", "Together these used 11 vCPU-minutes."]}}